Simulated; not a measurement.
{"formula": "GeO2", "space_group": "P3_121", "property": "relaxed structure and ground state", "method": {"name": "r²SCAN+D4", "program": "dft", "in_general": "The crystal is relaxed with density functional theory in a plane-wave PAW code, using r²SCAN+D4, with spin. That is r²SCAN, a meta-GGA functional, with the D4 correction for dispersion forces. DFT starts from a learned potential's guess (PET-MAD or PET-OMat) where that lies near the starting structure, and from the starting structure too where the guess goes far. A few collinear magnetic orders are tried wherever a moment survives, and the relaxation keeps the starting symmetry unless such an order lowers it. All this is at 0 K, for perfectly ordered crystals, without zero-point energy, spin–orbit coupling or a Hubbard U. D4 adds an attraction between pairs of atoms, whose strength goes by their elements, their numbers of neighbours and their estimated charges, and a term for triples. For many elements the pairs' strength can change abruptly with the number of neighbours, which put steps of up to 40 meV per atom in the energies of their measured crystals as we scaled the cells. Such steps turned up with Be, Na, Mg, K, Ca, Cr, Mn, Fe, Co, Ni, Rb, Sr, Tc, Ru, Pd, In, Sn, Cs, Ba, Eu, Re, Os, Tl and Pb, though seldom with some of them. Smaller ones, of up to about 7 meV per atom, also turned up with some of the other elements, most often Mo and W."}, "structure": {"cell": {"a": 4.947, "c": 5.656}, "sites": [["Ge", "3a", 0.4485, 0, "1/3"], ["O", "6c", 0.0874, 0.6936, 0.4215]], "relaxed_in": "r²SCAN+D4", "starting_structure": "a measured one from the Crystallography Open Database", "before_relaxation": {"space_group": "P3_121", "cell": {"a": 4.989, "c": 5.653}, "sites": [["Ge", "3a", 0.4512, 0, "1/3"], ["O", "6c", 0.0952, 0.6978, 0.4238]]}}, "values": {"volume_Å3_per_atom": 13.32, "density_g_per_cm3": 4.35, "formation_energy_eV_per_atom": -1.797, "band_gap_eV": 4.25, "least_direct_gap_eV": 4.3, "magnetic_order": "none"}, "measured": ["Measured at 298 K: a = 4.989 Å and c = 5.653 Å (Lignie et al., Journal of Applied Crystallography, 2012; COD 2300365). The relaxed volume is 1.6% smaller. In the measured cell, the relaxed fractional coordinates put every atom within 0.04 Å of its measured place."], "notes_on_the_results": {"notes": ["Relaxed GeO₂: space group P3_121, 9 atoms in the primitive cell, 13.32 Å³ per atom, 4.35 g/cm³", "Neighbours: Ge has 4 O (2 at 1.74 and 2 at 1.75 Å) [GeO₄ tetrahedron, angles 106 to 114°]. O has 2 Ge at 1.74 and 1.75 Å (128° apart). The shortest Ge–Ge distance is 3.14 Å.", "Formation energy: −1.797 eV per atom, from Ge (space group Fd-3m) and O₂ molecules.", "Magnetism: no moments survive from a start with parallel spins.", "Band gap (r²SCAN+D4): 4.25 eV, indirect, from a point near k = (0.39, 0, 0.11) to Γ. The least direct gap is 4.30 eV, at Γ. Here k is in the reciprocal axes of the conventional cell."]}, "run_times": {"this_calculation": ["r²SCAN+D4 single point, 2 runs (9 atoms): 7 s (100 k-points, spin-polarised) and 8 s (448 k-points) on 4 vCPUs (AMD EPYC).", "r²SCAN+D4 relaxation (9 atoms, 100 k-points, 7 steps): 11 s on 4 vCPUs (AMD EPYC).", "r²SCAN+D4 single point with band energies, 2 runs (9 atoms, 100 k-points): 6 s (bands at 31 k-points) and 9 s (bands at 75 k-points) on 4 vCPUs (AMD EPYC).", "Together these used 2.7 vCPU-minutes."]}}